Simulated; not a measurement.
{"formula": "K2WO4", "space_group": "C2/m", "property": "relaxed structure and ground state", "method": {"name": "PBE0", "program": "dft", "in_general": "The crystal is relaxed with density functional theory in a plane-wave PAW code, using PBE0, a hybrid functional with a quarter of exact exchange, with spin. DFT starts from a learned potential's guess (PET-MAD or PET-OMat) where that lies near the starting structure, and from the starting structure too where the guess goes far. A few collinear magnetic orders are tried wherever a moment survives, and the relaxation keeps the starting symmetry unless such an order lowers it. All this is at 0 K, for perfectly ordered crystals, without zero-point energy, spin–orbit coupling, a Hubbard U or long-range dispersion forces. Here r²SCAN relaxes each crystal first and searches its magnetic orders. PBE0 then relaxes it again on a coarser k-mesh, and its energy is corrected to the usual mesh by the change that r²SCAN shows between the two. In HSE06, where we tested it, that leaves an error of about 2 meV per atom in an insulator, and up to 20 in a metal. Where both functionals give a crystal no moments and a gap of over 0.15 eV, and r²SCAN shows that the coarser mesh displaces its structure, that is corrected in the same way."}, "structure": {"cell": {"a": 12.455, "b": 6.198, "c": 7.609, "beta": 116.23}, "sites": [["K", "4i", 0.0079, 0, 0.2322], ["K", "4i", 0.3449, 0, 0.2518], ["W", "4i", 0.323, 0, 0.7713], ["O", "4i", 0.1669, 0, 0.6148], ["O", "4i", 0.4091, 0, 0.6374], ["O", "8j", 0.1435, 0.2662, 0.0794]], "relaxed_in": "PBE0", "starting_structure": "a measured one from the Crystallography Open Database", "before_relaxation": {"space_group": "C2/m", "cell": {"a": 12.39, "b": 6.105, "c": 7.56, "beta": 115.96}, "sites": [["K", "4i", 0.01, 0, 0.235], ["K", "4i", 0.346, 0, 0.259], ["W", "4i", 0.3245, 0, 0.7725], ["O", "4i", 0.164, 0, 0.623], ["O", "4i", 0.416, 0, 0.649], ["O", "8j", 0.141, 0.261, 0.074]]}}, "values": {"volume_Å3_per_atom": 18.82, "density_g_per_cm3": 4.11, "formation_energy_eV_per_atom": -2.211, "band_gap_eV": 6.89, "least_direct_gap_eV": 7.07, "magnetic_order": "none"}, "measured": ["Measured at an unlisted temperature: a = 12.390 Å, b = 6.105 Å, c = 7.560 Å and β = 115.96° (Koster et al., Acta Crystallographica B 25, 1704, 1969; COD 2107025). The relaxed volume is 2.5% larger. In the measured cell, the relaxed fractional coordinates put every atom within 0.10 Å of its measured place."], "notes_on_the_results": {"notes": ["Relaxed K₂WO₄: space group C2/m, 14 atoms in the primitive cell, 18.82 Å³ per atom, 4.11 g/cm³", "Neighbours: K1 has 8 O at 2.70 to 3.28 Å. K2 has 8 O at 2.68 to 3.28 Å. W has 4 O (2 at 1.77 and 2 at 1.78 Å) [WO₄ tetrahedron]. O1 has 1 W at 1.78 Å and 4 K (1 at 2.70, 1 at 2.89 and 2 at 3.28 Å). O2 has 1 W at 1.78 Å and 4 K (1 at 2.68, 1 at 2.80 and 2 at 3.28 Å). O3 has 1 W at 1.77 Å and 4 K at 2.80 to 2.97 Å. The shortest K–K distance is 3.45 Å and K–W 3.54 Å.", "Formation energy: −2.211 eV per atom, from bcc K (space group Im-3m), bcc W (space group Im-3m) and O₂ molecules.", "Magnetism: no moments.", "r²SCAN had relaxed the crystal to 18.26 Å³ per atom.", "Band gap (PBE0): 6.89 eV, indirect, from the zone-boundary point k = (1, 0, −0.5) to Γ. The least direct gap is 7.07 eV, at Γ. On this structure r²SCAN's gap is 5.18 eV, and its least direct gap is 5.35 eV. Here k is in the reciprocal axes of the conventional cell."]}, "run_times": {"this_calculation": ["r²SCAN single point, 2 runs (14 atoms): 5 s (16 k-points) and 11 s (36 k-points, spin-polarised) on 4 vCPUs (AMD EPYC).", "r²SCAN single point, 2 runs (14 atoms, 180 k-points): 7 to 9 s each on 16 vCPUs (AMD EPYC).", "r²SCAN relaxation (14 atoms, 36 k-points, 4 steps): 11 s on 4 vCPUs (AMD EPYC).", "PBE0 relaxation (14 atoms, 16 k-points, 6 steps): 16 s on 16 vCPUs (AMD EPYC).", "r²SCAN single point with band energies (14 atoms, 36 k-points, bands at 89 k-points): 9 s on 16 vCPUs (Intel Xeon).", "r²SCAN single point with band energies (14 atoms, 36 k-points, bands at 10 k-points): 7 s on 4 vCPUs (AMD EPYC).", "PBE0 single point with band energies (14 atoms, 3×3×3 k-mesh, bands at 1 k-point): 12 s on 16 vCPUs (AMD EPYC).", "Together these used 16 vCPU-minutes."]}}